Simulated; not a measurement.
{"formula": "Li3Ce2PuS6", "space_group": "C2/m", "property": "band gap", "method": {"name": "HSE06, without phonons or spin–orbit coupling", "program": "dft", "known_error": "We have no test on such magnets, and in our tests on four magnetic dioxides of actinides HSE06 missed the measured gap by 0.3 eV on average."}, "notes": ["The least direct gap is taken within one spin.", "Spin–orbit coupling, which is left out, splits a partly filled f shell, and may change this gap markedly.", "Coordinates of k are in the reciprocal axes of the conventional cell.", "The remaining notes are on the crystal's structure and ground state.", "r²SCAN leaves the 4f electron of trivalent Ce at the Fermi level, which can make an insulator a metal. A partly filled 4f shell has several states in r²SCAN, and a calculation can end in one that is up to 0.1 eV per atom above the lowest.", "A partly filled 5f shell has several states in r²SCAN, and a calculation can end in one that is up to 0.1 eV per atom above the lowest, with another gap and another ranking of the magnetic orders.", "r²SCAN puts the filled 5f levels of plutonium too high and the empty ones too low, so the real gap may be much wider than r²SCAN's.", "r²SCAN can choose the wrong magnetic order, or give one to a crystal that really has none."], "caution": "The crystal's structure or ground state is in some doubt; see the notes after the results.", "values": {"band_gap_eV": 2.32, "gap_type": "indirect", "valence_top_at": "Γ", "conduction_bottom_at": "zone-boundary point k = (0.5, 0.5, −0.5)", "least_direct_gap_eV": 2.56, "least_direct_gap_at": "zone-boundary point k = (0.5, 0.5, −0.5)", "band_gap_with_spin_orbit_eV": null}, "structure": {"cell": {"a": 7.042, "b": 12.265, "c": 6.611, "beta": 110.69}, "sites": [["Li", "2a", 0, 0, 0], ["Li", "4g", 0, 0.3417, 0], ["Ce", "4h", 0, 0.1673, 0.5], ["Pu", "2d", 0, 0.5, 0.5], ["S", "4i", 0.2553, 0, 0.7538], ["S", "8j", 0.2522, 0.1641, 0.2455]], "relaxed_in": "r²SCAN", "starting_structure": "a calculated one from the Alexandria database"}, "ground_state": {"method": "r²SCAN", "program": "dft", "energy_above_hull_meV_per_atom": 30, "band_gap_eV": 0.32, "band_gap_with_spin_orbit_eV": 0.38, "magnetic_order": "ferromagnetic", "kind_of_order_is_decided_in_this_method": false}, "notes_on_the_results": {"notes": ["Both edges belong to the majority spin.", "HSE06 with spin–orbit coupling isn't set up here for magnets. The change that the coupling makes in r²SCAN would leave a gap of 2.38 eV, but what it does to this partly filled shell there needn't hold in HSE06.", "The remaining notes are on the crystal's structure and ground state.", "The ground state's moments on plutonium are the spins alone, without the orbital moments that spin–orbit coupling brings. The real moments on plutonium, and their order, may be quite different, or they may vanish.", "The magnetic order is undecided, since the states that were compared may fill their orbitals differently."]}, "run_times": {"this_property": ["HSE06 single point with band energies, 2 runs (12 atoms, 30 k-points, bands at 7 k-points, spin-polarised): 8.6 to 27 min each on 16 vCPUs (Intel Xeon).", "PBEsol+U single point, 2 runs (12 atoms, 12 k-points, spin-polarised): 28 s to 3.4 min each on 4 vCPUs (Intel Xeon).", "PBEsol+U search for the lowest filling of the orbitals (12 atoms, 12 k-points, spin-polarised, light settings): 2.0 min on 4 vCPUs (Intel Xeon).", "Together these used 9.9 vCPU-hours."]}}